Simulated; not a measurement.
{"reaction": "[Cr(H₂O)₆]³⁺ + C₂H₂N₃⁻ ⇌ [Cr(C₂H₃N₃)(OH)(H₂O)₄]²⁺ + H₂O", "what": "Binding of C₂H₂N₃⁻, to give Cr(III) with 1 × 1,2,4-triazole, at a net charge of +2", "ligand": {"name": "1,2,4-triazole", "as_a_neutral_molecule": "C₂H₃N₃", "SMILES_without_its_movable_protons,_and_with_its_donors_numbered": "c1[n:3]c[n-:1][n:2]1"}, "about": "An equilibrium in water at 25 °C and infinite dilution, of the sort that decides what wet etches, cleans and polishes dissolve and keep in solution. A complex here has one central atom, and is given in its lowest form found, with whatever number of bound waters that has. Ions and ligands are crossed to fill series, so many of these species would really precipitate, polymerise or react further, or form too slowly to be seen, and none of that is considered.", "series": ["Binding of C₂H₂N₃⁻, to give M(III) with 1 × 1,2,4-triazole, at a net charge of +2", "Binding of L, with a charge of −1, to give Cr(III) with 1 × L, at a net charge of +2", "Binding of C₂H₂N₃⁻, to give Cr(III) with n × 1,2,4-triazole, at a net charge of +3 − n"], "method": {"solvent": "There are two models of the water, both inside a continuum. The fuller one gives each solute 12 explicit outer waters, beyond any that are bound to its centre. The other has no outer waters. The continuum has no hydrogen bonds, and hydrates small or highly charged ions too weakly, so without outer waters a reaction that neutralises charge is often too favourable by many powers of ten.", "structures": "The learned potential OrbMol-v2, with a cheap continuum and corrections from DFT, searched the number of bound waters, the donors, the protons' places, the shape and the conformation. The lowest forms were then relaxed in B3LYP-D4 by PySCF, in C-PCM water with SMD's radii, with def2-SVP on H to F, def2-TZVP on heavier atoms (less the main groups' f functions), and diffuse functions on N, chalcogens and halogens. They were ranked by their free energy in ωB97M-V, the main method, less 8 kJ/mol for each bound water, which is our estimate of its gain from outer waters. The lowest was given outer waters, as were any close second and any likely form with one or two more bound waters, which may last only among outer ones. The lowest of those was then taken, by that method and the potential's vibrations, or by DFT's own where those were in doubt. It's used in every method. The model with no outer waters uses the form from which that cluster was begun, which needn't be its own lowest. Except under its clusters, a species is described below as it is with no outer waters.", "outer_waters": "The learned potential searched about 250 arrangements of the outer waters on that form, and B3LYP-D4 relaxed the whole of the likeliest cluster in which the solute keeps its protons and ligands. Its vibrations are from one-sided differences of DFT's forces, less the potential's estimate of their anharmonic error. A solute X has the chemical potential of X(H₂O)₁₂, less that of (H₂O)₁₂ at a twelfth of the liquid's concentration. One minimum so stands for the liquid's many arrangements. Bound waters may come off as it relaxes, which leaves more than 12 outer ones, and those further ones are subtracted at water's own chemical potential. The solute's conformation isn't searched again among the waters, so it may keep an inner hydrogen bond that they would really open. A free ligand, or an ion with only water's ligands, usually has the mean of two or three independent searches. Any CCSD(T) value with outer waters is ωB97M-V's, plus what CCSD(T) changes in the reaction without them, in which each proton is for this counted as H₃O⁺ less H₂O. There is none if a species has another form among the waters.", "free_energies": "All methods share the terms for nuclear motion: a rigid rotor with B3LYP-D4's unscaled harmonic vibrations, from differences of its forces, with Grimme's free-rotor entropy for modes under about 100 cm⁻¹. Small imaginary wavenumbers, which waters' nearly free turns often give, count as real. The terms include the spin's multiplicity and the symmetry number, which for a complex and its clusters is that of its donors on the nearest ideal polyhedron, halved if it's chiral and its ligand isn't. A linear complex has the whole molecule's, if that is larger. Other forms, conformers and orbital degeneracy aren't counted. Solutes are at 1 mol/L, and water is the pure liquid.", "energies": "Final energies are single points by PySCF, in the def2-TZVPD basis with density fitting, in SMD's continuum of water at 25 °C, with SMD18's radii for Br and I and at least 2 Å for each metal. Elements past Kr have def2's scalar-relativistic core potentials, and there is no other relativity, no spin–orbit coupling and no counterpoise correction. The second continuum is C-PCM, with 1.2 times the van der Waals radii (1.32 Å for H, and at least 2.4 Å for metals) and no surface tensions. The values in a vacuum are on the same structures. There most ions with two or more negative charges don't bind their last electrons, which only the basis holds in. Open shells are unrestricted. Several fillings of the centre's open shell were tried where its levels lie close.", "water": "With outer waters, a water molecule's chemical potential is the step from (H₂O)₁₂ to (H₂O)₁₃, by the means of about 16 searches of each. Without them, it's that of one molecule in the continuum, at 55.34 mol/L.", "properties": "Charges, spins and Wiberg's bond orders are of ωB97M-V's orbitals in SMD, in intrinsic atomic orbitals that are built on the free atoms' Hartree–Fock orbitals. The frontier levels are that calculation's too, where the lowest empty one is often a diffuse state, and the dipole is about the centre of mass.", "tests": "Of 464 species that were searched again with twice the starts, 13 came out over 14 kJ/mol lower with outer waters, which is 2.5 powers of ten in a constant, and 13 as much higher. The largest fall was 25 kJ/mol. Of 925 searches of outer waters on ions that had several, 1 ended over 25 kJ/mol above their middle one, or the lower of two. Such a stray is left out, but wouldn't be noticed in a complex with a ligand, which nearly always has only one. In 189 reactions with no outer waters, ωB97M-V/def2-QZVPPD was 2.9 kJ/mol from the main method on average (4.2% of their free energies' mean size). In 189 reactions with no outer waters, ωB97M-V by Psi4 was 0.9 kJ/mol from the main method on average (1.3% of their free energies' mean size).", "runs": "The runs below include those on rival forms, whose warnings needn't apply to the forms that are used."}, "results": [{"model": "with 12 outer waters", "equation": "[Cr(H₂O)₆]³⁺ + C₂H₂N₃⁻ ⇌ [Cr(C₂H₃N₃)(OH)(H₂O)₄]²⁺ + H₂O", "known_error": "Against 553 binding constants that were measured, or follow from measured constants, ωB97M-V's values with 12 outer waters were 2.5 powers of ten off on average (50% of their mean size), with a mean error of +1.8. The other methods' average misses were: PBE0-D3(BJ) 3.3, r²SCAN-D4 2.9, CCSD(T) 2.5 (on 131). Between like-charged cases that differ only in the ion or the ligand, the 2741 changes were off by 67% of their measured mean size, and 92% of the 1754 of a power of ten or more had the right sign. Within one oxidation state, the 2708 changes were off by 67% of their measured mean size, and 92% of the 1736 of a power of ten or more had the right sign. The check of ωB97M-V, whose marks were 2 powers of ten, 50% and 85%, was missed. For the 270 with a ligand that we class, like this one, as binding by one donor, the mean error was +0.3, with a standard deviation of 1.9. For the 51 with this case's charges, the mean error was +0.3, with a standard deviation of 2.1. For the 16 with this ion, the mean error was +0.8, with a standard deviation of 3.0. Too few have this ligand to give an error for those.", "scatter": "Independent searches of one solute's outer waters scatter by about 6 kJ/mol, which here is a standard deviation of about 1.3 in the value.", "log₁₀ K of binding": {"ωB97M-V": 8.2, "PBE0-D3(BJ)": 8.1, "r²SCAN-D4": 7.9}, "agreement": "The 3 methods agree in sign, and span 0.3, or 4% of ωB97M-V's value. They share the structures and the model of the water, whose errors aren't in that spread."}, {"model": "with no outer waters", "equation": "[Cr(H₂O)₆]³⁺ + C₂H₂N₃⁻ ⇌ [Cr(C₂H₃N₃)(OH)(H₂O)₄]²⁺ + H₂O", "known_error": "Against 553 binding constants that were measured, or follow from measured constants, ωB97M-V's values with no outer waters were 9.3 powers of ten off on average (185% of their mean size), with a mean error of +9.3. The other methods' average misses were: PBE0-D3(BJ) 10.0, r²SCAN-D4 10.1, LC-ωPBE-D3(BJ) 10.4, CCSD(T) 9.1 (on 188). Between like-charged cases that differ only in the ion or the ligand, the 2741 changes were off by 121% of their measured mean size, and 93% of the 1754 of a power of ten or more had the right sign. Within one oxidation state, the 2708 changes were off by 120% of their measured mean size, and 93% of the 1736 of a power of ten or more had the right sign. The check of ωB97M-V, whose marks were 2 powers of ten, 50% and 85%, was missed. For the 270 with a ligand that we class, like this one, as binding by one donor, the mean error was +6.9, with a standard deviation of 5.1. For the 51 with this case's charges, the mean error was +10.5, with a standard deviation of 5.4. For the 16 with this ion, the mean error was +14.1, with a standard deviation of 9.2. Too few have this ligand to give an error for those.", "log₁₀ K of binding": {"ωB97M-V": 21.2, "PBE0-D3(BJ)": 22.5, "r²SCAN-D4": 22.6, "LC-ωPBE-D3(BJ)": 23.5}, "agreement": "The 4 methods agree in sign, and span 2.3, or 11% of ωB97M-V's value. They share the structures and the model of the water, whose errors aren't in that spread.", "in_another_continuum": {"ωB97M-V in C-PCM": 31.0}}], "free_energy's_parts_kJ_per_mol": {"ωB97M-V energy in a vacuum": -1496.6, "ωB97M-V SMD solvation": 1365.8, "B3LYP-D4 nuclear motion, with spin and symmetry": 9.8, "total with no outer waters": -121.0, "ωB97M-V change to the model with outer waters": 74.3, "total with 12 outer waters": -46.7}, "species": [{"species": "[Cr(H₂O)₆]³⁺", "spin": "quartet", "spins_tried": ["quartet"], "ωB97M-V_⟨S²⟩": 3.763, "coordination_number": 6, "shape": "octahedral", "bonds_to_the_centre": [{"donor": "H₂O", "B3LYP-D4_lengths_Å": [1.988, 1.991, 1.991, 1.993, 1.995, 1.996], "ωB97M-V_bond_orders": [0.37, 0.37, 0.37, 0.37, 0.36, 0.36]}], "ωB97M-V_charges_e": {"Cr": 1.64, "H₂O, on average": 0.23}, "ωB97M-V_spin_on_the_centre": 2.94, "most_positive_proton": {"on": "O", "ωB97M-V_charge_e": 0.457, "B3LYP-D4_bond_length_Å": 0.974}, "ωB97M-V_levels_eV": {"highest filled": -12.449, "lowest empty": -0.584}, "ωB97M-V_dipole_D": 4.31, "ωB97M-V_SMD_solvation_energy_kJ_per_mol": -1988.0, "B3LYP-D4_zero_point_energy_kJ_per_mol": 400.4, "symmetry_number": 24, "searched": {"relaxations by the learned potential": 264, "constitutions ranked by DFT": 5, "forms that DFT began to relax": 3}, "its_clusters_with_outer_waters": [{"hydrogen_bonds_given_to_the_outer_waters": 12, "hydrogen_bonds_taken_from_them": 3, "ωB97M-V_charge_on_them_e": 1.01, "B3LYP-D4_bonds_to_the_centre_Å": {"H₂O": [1.98, 1.987, 1.99, 2.017, 2.017, 2.024]}, "ωB97M-V_chemical_potential_less_that_with_no_outer_waters_kJ_per_mol": -96.3}, {"hydrogen_bonds_given_to_the_outer_waters": 12, "hydrogen_bonds_taken_from_them": 2, "ωB97M-V_charge_on_them_e": 1.02, "B3LYP-D4_bonds_to_the_centre_Å": {"H₂O": [1.986, 1.995, 1.997, 2.0, 2.007, 2.009]}, "ωB97M-V_chemical_potential_less_that_with_no_outer_waters_kJ_per_mol": -104.4}, {"hydrogen_bonds_given_to_the_outer_waters": 12, "hydrogen_bonds_taken_from_them": 2, "ωB97M-V_charge_on_them_e": 1.03, "B3LYP-D4_bonds_to_the_centre_Å": {"H₂O": [1.986, 1.988, 1.999, 2.001, 2.006, 2.012]}, "ωB97M-V_chemical_potential_less_that_with_no_outer_waters_kJ_per_mol": -103.5}]}, {"species": "C₂H₂N₃⁻", "spin": "singlet", "ωB97M-V_most_negative_donor's_charge_e": -0.59, "ωB97M-V_levels_eV": {"highest filled": -8.718, "lowest empty": 1.542}, "ωB97M-V_dipole_D": 2.23, "ωB97M-V_SMD_solvation_energy_kJ_per_mol": -270.0, "B3LYP-D4_zero_point_energy_kJ_per_mol": 122.0, "symmetry_number": 2, "searched": {"relaxations by the learned potential": 132, "constitutions ranked by DFT": 1, "forms that DFT began to relax": 1}, "its_clusters_with_outer_waters": [{"hydrogen_bonds_given_to_the_outer_waters": 0, "hydrogen_bonds_taken_from_them": 5, "ωB97M-V_charge_on_them_e": -0.41, "ωB97M-V_chemical_potential_less_that_with_no_outer_waters_kJ_per_mol": -3.3}, {"hydrogen_bonds_given_to_the_outer_waters": 0, "hydrogen_bonds_taken_from_them": 5, "ωB97M-V_charge_on_them_e": -0.39, "ωB97M-V_chemical_potential_less_that_with_no_outer_waters_kJ_per_mol": -5.6}, {"hydrogen_bonds_given_to_the_outer_waters": 0, "hydrogen_bonds_taken_from_them": 5, "ωB97M-V_charge_on_them_e": -0.4, "ωB97M-V_chemical_potential_less_that_with_no_outer_waters_kJ_per_mol": -9.1}]}, {"species": "[Cr(C₂H₃N₃)(OH)(H₂O)₄]²⁺", "spin": "quartet", "spins_tried": ["quartet"], "ωB97M-V_⟨S²⟩": 3.767, "coordination_number": 6, "shape": "octahedral", "opposite_each_other": ["H₂O and H₂O", "H₂O and OH", "H₂O and ring N (like atom 1) of C₂H₃N₃"], "bonds_to_the_centre": [{"donor": "ring N (like atom 1) of C₂H₃N₃", "B3LYP-D4_lengths_Å": [2.043], "ωB97M-V_bond_orders": [0.4]}, {"donor": "OH", "B3LYP-D4_lengths_Å": [1.857], "ωB97M-V_bond_orders": [0.69]}, {"donor": "H₂O", "B3LYP-D4_lengths_Å": [2.028, 2.029, 2.043, 2.076], "ωB97M-V_bond_orders": [0.33, 0.33, 0.3, 0.26]}], "ωB97M-V_charges_e": {"Cr": 1.53, "C₂H₃N₃": 0.32, "H₂O, on average": 0.17, "OH": -0.54}, "ωB97M-V_spin_on_the_centre": 2.91, "the_ligands'_movable_protons_are_on": {"ring N (like atom 3)": 1}, "most_positive_proton": {"on": "O", "ωB97M-V_charge_e": 0.447, "B3LYP-D4_bond_length_Å": 0.973}, "ωB97M-V_levels_eV": {"highest filled": -10.279, "lowest empty": 0.263}, "ωB97M-V_dipole_D": 5.55, "ωB97M-V_SMD_solvation_energy_kJ_per_mol": -861.4, "B3LYP-D4_zero_point_energy_kJ_per_mol": 462.4, "symmetry_number": 1, "searched": {"relaxations by the learned potential": 528, "constitutions ranked by DFT": 41, "forms that DFT began to relax": 11}, "B3LYP-D4_harmonic_wavenumbers_cm⁻¹": "54i 45 61 110 138 145 155 158 163 171 181 191 203 212 237 254 287 317 372 390 409 418 459 472 480 596 605 628 683 690 699 708 721 777 804 884 909 981 996 1078 1122 1161 1229 1350 1444 1543 1566 1569 1576 1579 1588 3288 3302 3449 3573 3720 3722 3724 3778 3783 3795 3799 3801", "B3LYP-D4_atoms_Å": "Cr 0.000 0.000 0.000; C 2.884 2.835 -0.640; N 3.477 2.268 0.447; C 2.672 1.263 0.847; N 1.635 1.225 0.034; N 1.762 2.212 -0.905; H 3.295 3.677 -1.192; H 2.853 0.606 1.694; O -0.637 1.203 -1.567; O 0.675 -0.968 1.434; O -1.703 -1.110 -0.210; O -0.997 1.275 1.221; O 0.916 -1.210 -1.346; H 4.360 2.546 0.879; H -0.892 0.770 -2.399; H 0.096 1.830 -1.776; H 0.060 -1.638 1.772; H -2.385 -0.994 0.474; H -1.590 -2.070 -0.322; H -1.813 1.678 0.877; H -1.195 0.950 2.116; H 1.166 -2.093 -1.024; H 0.483 -1.336 -2.208", "its_clusters_with_outer_waters": [{"hydrogen_bonds_given_to_the_outer_waters": 8, "hydrogen_bonds_taken_from_them": 3, "ωB97M-V_charge_on_them_e": 0.48, "B3LYP-D4_bonds_to_the_centre_Å": {"ring N (like atom 1) of C₂H₃N₃": [2.056], "OH": [1.91], "H₂O": [1.998, 2.03, 2.031, 2.065]}, "ωB97M-V_chemical_potential_less_that_with_no_outer_waters_kJ_per_mol": -42.1}], "the_first_cluster's_B3LYP-D4_atoms_Å": "Cr 0.000 0.000 0.000; C 3.248 2.442 -0.541; N 3.807 1.719 0.464; C 2.879 0.813 0.829; N 1.806 0.979 0.078; N 2.034 2.010 -0.791; H 3.748 3.260 -1.056; H 3.002 0.075 1.618; O -0.442 1.304 -1.539; O 0.484 -1.183 1.419; O -1.812 -0.888 -0.215; O -0.775 1.351 1.252; O 0.778 -1.252 -1.398; H 4.779 1.839 0.876; H -0.549 0.828 -2.403; H 0.356 1.878 -1.631; H -0.289 -1.373 1.975; H -2.454 -0.709 0.532; H -1.771 -1.890 -0.309; H -1.633 1.749 0.923; H -0.981 1.009 2.166; H 0.892 -2.186 -1.097; H 0.298 -1.234 -2.263; O -0.708 -0.513 -3.522; H -0.536 -0.463 -4.475; H -1.681 -0.661 -3.406; O -3.486 -0.305 1.769; H -2.912 -0.152 2.559; H -4.179 -0.927 2.038; O 2.198 -1.342 3.462; H 1.640 -1.287 2.639; H 2.644 -2.201 3.412; O -0.039 -1.251 5.039; H -0.408 -2.145 5.102; H 0.809 -1.355 4.536; O 0.932 -3.471 0.119; H 1.685 -4.028 0.364; H 0.876 -2.727 0.780; O -3.214 2.175 0.545; H -3.583 1.338 0.901; H -3.360 2.129 -0.412; O 6.265 2.000 1.523; H 6.452 2.931 1.787; H 6.968 1.759 0.875; O 8.238 1.284 -0.301; H 7.958 1.390 -1.224; H 8.478 0.346 -0.228; O -3.254 -0.771 -2.637; H -3.761 0.046 -2.755; H -2.865 -0.704 -1.737; O -1.604 0.414 3.616; H -1.872 1.110 4.235; H -1.040 -0.217 4.143; O -1.738 -3.514 -0.447; H -0.786 -3.714 -0.288; H -1.908 -3.784 -1.363; O 6.765 4.631 2.272; H 6.732 4.753 3.234; H 6.099 5.246 1.926"}], "run_times": ["a search by a learned potential (OrbMol-v2, with a cheap continuum), with single points by B3LYP-D4 in C-PCM water in PySCF, 4 runs (3 to 23 atoms): 18 to 382 s each on 8 vCPUs (AMD EPYC).", "relaxation of the likeliest forms by B3LYP-D4 in C-PCM water, in PySCF, 3 runs (19 to 23 atoms): 361 to 1,159 s each on 8 vCPUs (AMD EPYC).", "a search by a learned potential (OrbMol-v2, with a cheap continuum), with single points and forces by B3LYP-D4 in C-PCM water in PySCF, 3 runs (19 to 23 atoms): 285 to 941 s each on 8 vCPUs (AMD EPYC).", "relaxation of the likeliest forms by B3LYP-D4 in C-PCM water, in PySCF, 2 runs (3 to 7 atoms): 17 to 32 s each on 4 vCPUs (AMD EPYC).", "vibrations by B3LYP-D4 in C-PCM water, in PySCF, 2 runs (3 to 7 atoms): 5 to 80 s each on 4 vCPUs (AMD EPYC).", "def2-TZVPD single points in PySCF, in four functionals in SMD water, and in ωB97M-V also in C-PCM and a vacuum, 11 runs (3 to 23 atoms): 11 to 1,532 s each on 4 vCPUs (AMD EPYC, Intel Xeon).", "vibrations by B3LYP-D4 in C-PCM water, in PySCF, 2 runs (19 to 23 atoms): 349 to 750 s each on 16 vCPUs (AMD EPYC).", "a search of outer waters by a learned potential (OrbMol-v2, with a cheap continuum), 7 runs (43 to 59 atoms): 605 to 1,168 s each on 32 vCPUs (AMD EPYC, Intel Xeon).", "relaxation with outer waters by B3LYP-D4 in C-PCM water, in PySCF, 6 runs (43 to 55 atoms): 467 to 1,339 s each on 16 vCPUs (AMD EPYC, Intel Xeon).", "vibrations with outer waters by B3LYP-D4 in C-PCM water, in PySCF, 16 runs (43 to 59 atoms): 1,155 to 2,544 s each on 32 vCPUs (AMD EPYC, Intel Xeon).", "def2-TZVPD single points in PySCF, in three functionals in SMD water, 6 runs (43 to 55 atoms): 516 to 2,023 s each on 16 vCPUs (AMD EPYC, Intel Xeon).", "relaxation with outer waters by B3LYP-D4 in C-PCM water, in PySCF (59 atoms): 1,134 s on 32 vCPUs (Intel Xeon).", "def2-TZVPD single points in PySCF, in three functionals in SMD water (59 atoms): 1,248 s on 32 vCPUs (AMD EPYC)."]}